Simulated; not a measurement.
{"formula": "Rh6AuZn5", "space_group": "Immm", "property": "electric field gradients and quadrupole couplings", "method": {"name": "r²SCAN", "program": "dft", "known_error": "These runs use's own PAW data, which differ from the ground state's."}, "notes": ["The gradients are for atoms at rest. Vzz is the tensor's principal value of largest size. A coupling is the size of eQVzz/h, for the isotope's tabulated quadrupole moment Q (Stone, IAEA, INDC(NDS)-0833, 2021). A site's number counts its element's sites in the structure's order.", "Spin–orbit coupling is left out, which can move the gradients at and beside Au. In our tests it moved some heavy elements' by next to nothing, and Bi's in Bi₂Se₃ by over half."], "structure": {"cell": {"a": 4.255, "b": 6.091, "c": 12.735}, "sites": [["Rh", "4g", 0, 0.2676, 0], ["Rh", "8l", 0, 0.2413, 0.3301], ["Au", "2b", 0, 0.5, 0.5], ["Zn", "2c", 0.5, 0.5, 0], ["Zn", "4i", 0, 0, 0.1616], ["Zn", "4j", 0.5, 0, 0.3299]], "relaxed_in": "r²SCAN", "starting_structure": "a calculated one from the Alexandria database"}, "values": {"sites": {"Rh1": {"Vzz_1e21_V_per_m2": 1.53, "asymmetry": 0.22}, "Rh2": {"Vzz_1e21_V_per_m2": 1.46, "asymmetry": 0.05}, "Au": {"Vzz_1e21_V_per_m2": -5.0, "asymmetry": 0.17, "Vzz_axis": "along b", "isotope": "197Au", "quadrupole_coupling_size_MHz": 66.2, "highest_NQR_line_MHz": 33.2}, "Zn1": {"Vzz_1e21_V_per_m2": -1.45, "asymmetry": 0.18, "isotope": "67Zn", "quadrupole_coupling_size_MHz": 4.27, "highest_NQR_line_MHz": 1.27}, "Zn2": {"Vzz_1e21_V_per_m2": 0.48, "asymmetry": 0.22, "isotope": "67Zn", "quadrupole_coupling_size_MHz": 1.43, "highest_NQR_line_MHz": 0.425}, "Zn3": {"Vzz_1e21_V_per_m2": 0.07, "asymmetry": 0.26, "isotope": "67Zn", "quadrupole_coupling_size_MHz": 0.195, "highest_NQR_line_MHz": 0.058}}}, "ground_state": {"method": "r²SCAN", "program": "dft", "energy_above_hull_meV_per_atom": 68, "magnetic_order": "none"}, "notes_on_the_results": {"notes": ["By Löwdin's projections in the DFT code, Au's d orbitals hold 9.57 electrons, and dxy + dx²−y² − (dxz + dyz)/2 − dz² is −0.05, with z along the axis of Vzz. These counts move charge from anions to cations, so they compare only between sites with like neighbours, and to about 0.03 electron. A positive imbalance makes Vzz more positive, but uneven p orbitals, which aren't counted, often outweigh it.", "The gradient at Au is less sure than the known error says. Those of linear gold(I) were 11 to 38% too small, and those of square-planar gold(III) up to 1.9 mm/s off, most of all where the measured one is near zero.", "At Rh1, Rh2, Zn1, Zn2 and Zn3, a coarser mesh of k-points may change the gradient by up to a quarter, or by 0.04 × 10²¹ V/m² where it is small."]}, "run_times": {"this_property": ["r²SCAN single point with electric field gradients (12 atoms, 1,125 k-points): 54 s on 4 vCPUs (Intel Xeon).", "r²SCAN single point with electric field gradients on a coarser k-mesh as a check (12 atoms, 540 k-points): 63 s on 4 vCPUs (Intel Xeon).", "r²SCAN single point (12 atoms, 540 k-points): 71 s on 4 vCPUs (Intel Xeon).", "Together these used 13 vCPU-minutes."]}}